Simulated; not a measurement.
{"formula": "Bi3ScO6", "space_group": "P2_1/c", "property": "Seebeck coefficient against doping and temperature", "of": {"carriers": "electrons"}, "method": {"name": "Boltzmann equation at a constant relaxation time, on r²SCAN's bands with spin–orbit coupling", "program": "The DFT code and BoltzTraP2 26.3.1", "known_error": "In our only tests with gaps over 1 eV in r²SCAN, on three oxides and TiCoSb, whose gaps reach 2.2 eV, it fell short of all 14 measured coefficients, typically by a third. Our checks add no k-points between the lines that a note describes, so a value can occasionally be off by several times what they show, above all where many bands cross near an edge, as in a supercell."}, "notes": ["Each mass is that of one parabolic band with as many electrons and the same conductivity or Seebeck coefficient.", "The values without an axis are for grains of all orientations side by side. In so low a symmetry the axes are the conductivity's principal ones, which are found anew at each doping and temperature.", "While one sign of carrier conducts, the coefficient depends on how the relaxation time changes with energy, and not on its length. The second set of values has scattering in proportion to the density of states, which in doped crystals missed measurements by more, nearly always falling short, and sometimes had the wrong sign.", "Doping only moves the Fermi level in the static crystal's bands, which is crude at 10²¹ per cm³. Phonon drag and polarons are left out, and whether the crystal can be so doped or so heated isn't calculated.", "The remaining notes are on the crystal's structure and ground state.", "With spin–orbit coupling a gap in r²SCAN is usually too narrow, so it needn't be nearer the real one than the gap without."], "caution": "The crystal's structure or ground state is in some doubt; see the notes after the results.", "structure": {"cell": {"a": 5.677, "b": 6.205, "c": 10, "beta": 123.83}, "sites": [["Bi", "2a", 0, 0, 0], ["Bi", "4e", 0.2321, 0.0329, 0.7446], ["Sc", "2d", 0.5, 0, 0.5], ["O", "4e", 0.1209, 0.1641, 0.4425], ["O", "4e", 0.2793, 0.6994, 0.4275], ["O", "4e", 0.4105, 0.0567, 0.2653]], "relaxed_in": "r²SCAN", "starting_structure": "a calculated one from the Alexandria database"}, "values": {"net_doping_per_cm3": [1e+18, 1e+19, 1e+20, 1e+21], "seebeck_coefficient_microvolt_per_K": {"300 K": [-436, -243, -87, -70], "600 K": [-552, -357, -186, -112], "900 K": [-655, -458, -274, -147]}, "seebeck_coefficient_with_scattering_by_density_of_states_microvolt_per_K": {"300 K": [-383, -192, -37, 37], "600 K": [-472, -276, -92, 30], "900 K": [-543, -346, -155, -6]}, "seebeck_coefficient_by_axis_microvolt_per_K": {"best conducting": {"300 K": [-436, -243, -87, -74], "600 K": [-549, -353, -186, -124], "900 K": [-660, -464, -287, -164]}, "second": {"300 K": [-436, -244, -90, -75], "600 K": [-568, -373, -201, -112], "900 K": [-667, -470, -279, -136]}, "third": {"300 K": [-435, -242, -84, -50], "600 K": [-538, -342, -165, -83], "900 K": [-626, -429, -244, -118]}}, "conductivity_over_relaxation_time_1e18_per_ohm_m_s": {"300 K": [0.04, 0.4, 3.4, 14], "600 K": [0.03, 0.3, 2.5, 14], "900 K": [0.02, 0.2, 1.8, 12]}, "conductivity_over_relaxation_time_by_axis_1e18_per_ohm_m_s": {"best conducting": {"300 K": [0.051, 0.5, 4.2, 23], "600 K": [0.037, 0.37, 3.2, 20], "900 K": [0.025, 0.25, 2.3, 18]}, "second": {"300 K": [0.038, 0.37, 3.2, 13], "600 K": [0.03, 0.29, 2.6, 13], "900 K": [0.022, 0.21, 2.0, 12]}, "third": {"300 K": [0.033, 0.32, 2.7, 7.9], "600 K": [0.023, 0.23, 1.9, 7.7], "900 K": [0.014, 0.14, 1.2, 6.8]}}, "fermi_level_above_the_conduction_band_bottom_eV": {"300 K": [-0.07, 0.0, 0.1, 0.27], "600 K": [-0.2, -0.08, 0.06, 0.25], "900 K": [-0.38, -0.2, -0.02, 0.21]}, "conductivity_mass_in_electron_masses": {"300 K": [0.7, 0.71, 0.84, 2.0], "600 K": [0.94, 0.95, 1.1, 2.1], "900 K": [1.4, 1.4, 1.5, 2.3]}, "seebeck_mass_in_electron_masses": {"300 K": [0.64, 0.64, 0.66, 2.4], "600 K": [0.79, 0.8, 0.91, 2.1], "900 K": [1.2, 1.2, 1.3, 2.0]}, "highest_power_factor_over_relaxation_time_1e10_W_per_m_K2_s": {"300 K": 7.0, "600 K": 17, "900 K": 26}, "doping_at_that_power_factor_per_cm3": {"300 K": 1e+21, "600 K": 1e+21, "900 K": 1e+21}, "seebeck_coefficient_at_that_power_factor_microvolt_per_K": {"300 K": -70, "600 K": -112, "900 K": -147}, "with_a_coefficient_of_at_least_100_microvolt_per_K": {"highest_power_factor_over_relaxation_time_1e10_W_per_m_K2_s": {"300 K": 3.0}, "doping_at_that_power_factor_per_cm3": {"300 K": 4e+19}, "seebeck_coefficient_at_that_power_factor_microvolt_per_K": {"300 K": -146}}, "gap_of_these_bands_eV": 2.33}, "ground_state": {"method": "r²SCAN", "program": "dft", "energy_above_hull_meV_per_atom": 72, "magnetic_order": "none"}, "notes_on_the_results": {"notes": ["The bands have a gap of 2.33 eV, against a gap of 2.70 eV without spin–orbit coupling.", "Within 0.3 eV of their bottom, the conduction bands have minima at the zone-boundary point k = (0.5, 0, 0) (one valley) and at the zone-boundary point k = (0.5, 0, 0) (one valley, 0.28 eV higher). Here k is in the reciprocal axes of the conventional cell. Valleys with a barrier of under 15 meV between them count as one. Where two bands cross, the interpolation can make the crossing look like a valley.", "The sums count the calculated bands' states within 1.2 eV of the band edges, with BoltzTraP2's limit on the Fermi function's argument (fd._FD_XMAX) set to 60. For the second set, our script finds the mean squared velocity at each energy in bins of 0.005 meV, on up to eight randomly shifted k-meshes.", "BoltzTraP2 interpolated the bands from 1,072 k-points that symmetry leaves distinct, and misses further points near the edges by about 1 meV. The crystal's lattice planes lie up to 8.3 Å apart, so each k-point near a band edge was put on a line of 16 across the zone, at right angles to those planes. As a check, the sums were repeated with lines of half as many, and with a Fourier series that is smoother from one line to the next, each time with other random shifts. That changes the given tables of Seebeck coefficients and conductivities by 1% or less, with a coefficient's size taken as at least 86 μV/K and at most 500.", "The highest power factor is sought among the dopings of 10¹⁷ to 10²¹ per cm³ that give the coefficient the carriers' own sign, and leave the Fermi level within 0.5 eV of the gap. At 300, 600 and 900 K it is still rising at one of those limits. At 300 K its coefficient is under 100 μV/K in size, so the carriers' own conduction of heat would leave a poor thermoelectric.", "The remaining notes are on the crystal's structure and ground state.", "Another structure of this formula, one from Alexandria in space group R-3, lies 13 meV per atom below the crystal.", "Without spin–orbit coupling, a wide gap in r²SCAN of an oxide of Bi is typically within about 10% of the measured edge of absorption."]}, "run_times": {"this_property": ["r²SCAN+SOC single point with band energies, 3 runs (20 atoms, 36 k-points): from 7 s (bands at 5 k-points) to 2.1 min (bands at 170 k-points) on 16 vCPUs, summing to 3.0 min.", "r²SCAN+SOC single point with band energies, 5 runs (20 atoms, 36 k-points): from 1.7 min to 2.9 min (both of those: bands at 179 k-points) on 16 vCPUs (Intel Xeon), summing to 11 min.", "BoltzTraP2, band interpolation and Boltzmann transport, 3 runs (20 atoms, 11 bands): from 23 s to 37 s (both of those: 1,072 irreducible k-points) on 4 vCPUs (AMD EPYC), summing to 86 s.", "BoltzTraP2, band interpolation and search for valleys (20 atoms, 11 bands, 184 irreducible k-points): 3 s on 4 vCPUs (AMD EPYC).", "Together these used 3.8 vCPU-hours."]}}